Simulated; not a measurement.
{"formula": "Zr2NbIr9", "space_group": "P4/mmm", "property": "plasma frequency and Fermi velocity", "method": {"name": "r²SCAN", "program": "The DFT code and BoltzTraP2 26.3.1", "known_error": "In our tests on 28 metals, its plasma frequencies missed the measured ones by 13% in the median and were mostly too high, most of all in the magnets Fe and FeSn, at 1.7 and 2.6 times the measured."}, "notes": ["BoltzTraP2 interpolated the bands from 1800 irreducible k-points. The sums over the Fermi surface are at 300 K, without spin–orbit coupling. The plasma frequency is Drude's, unscreened. All electrons are taken to have one mean free path λ, which isn't calculated. Correlations that make electrons heavier are left out."], "structure": {"cell": {"a": 3.935, "c": 11.817}, "sites": [["Zr", "2g", 0, 0, 0.3334], ["Nb", "1a", 0, 0, 0], ["Ir", "1c", 0.5, 0.5, 0], ["Ir", "2e", 0, 0.5, 0.5], ["Ir", "2h", 0.5, 0.5, 0.3313], ["Ir", "4i", 0, 0.5, 0.1612]], "relaxed_in": "r²SCAN", "starting_structure": "a calculated one from the Alexandria database"}, "values": {"plasma_frequency_eV": 5.5, "rms_fermi_velocity_1e5_m_per_s": 5.93, "resistivity_times_mean_free_path_1e-16_ohm_m2": 10.4, "lowest_plasma_frequency_eV": 5.24, "highest_plasma_frequency_eV": 5.62, "resistivity_times_mean_free_path_along_best_axis_1e-16_ohm_m2": 9.85, "resistivity_times_mean_free_path_along_worst_axis_1e-16_ohm_m2": 11.5}, "ground_state": {"method": "r²SCAN", "program": "dft", "energy_above_hull_meV_per_atom": 0, "magnetic_order": "none"}, "notes_on_the_results": {"notes": ["The plasma frequency is 5.62 eV in the ab plane and 5.24 along c, with a root mean square of 5.50. On their own k-mesh, these sums have 0.50 states per eV and atom at the Fermi level.", "The resistivity times λ is 9.85 × 10⁻¹⁶ Ω m² in the ab plane and 11.5 along c, with a harmonic mean of 10.4."]}, "run_times": {"this_property": ["r²SCAN single point with band energies (12 atoms, 256 k-points, bands at 56 k-points): 22 s on 4 vCPUs (AMD EPYC).", "r²SCAN single point with band energies, 9 runs (12 atoms, 256 k-points): from 11 s (bands at 300 k-points) to 30 s (bands at 900 k-points) on 16 vCPUs (AMD EPYC), summing to 3.1 min.", "BoltzTraP2, band interpolation and Boltzmann transport, 5 runs (12 atoms): from 6 s (13 bands, 56 irreducible k-points) to 30 s (14 bands, 1,800 irreducible k-points) on 4 vCPUs (Intel Xeon), summing to 65 s.", "Together these used 56 vCPU-minutes."]}}